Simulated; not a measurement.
{"series": "Dopants on 0.781% of the O sites of anatase TiO₂ (4.6×10²⁰ cm⁻³)", "what_changes": "the dopant", "about": "These values are gathered from the members' own records, and the series may have further members that aren't given here. A pair of members is compared in the methods that have both. The methods disagree on it if two put it in opposite orders, each by more than any stated margin, and it's otherwise too close to tell if one is within that margin. Signs are counted likewise. A percentage is null where the mean size is within the margin. Agreement between methods doesn't show that they're right.", "quantities": [{"quantity": "free electrons for each dopant, with holes negative", "methods_and_checks": ["Plane-wave PAW calculations in VASP 6.6.1 (our patched build) of ordered supercells with the undoped lattice, on r²SCAN's structures (with rVV10 in a layered host), with no spin–orbit coupling. Our own script unfolds their bands onto the host's."], "agreement": {"margin": 0.15, "all methods": {"on_each_pair's_order": {"agree": 0, "disagree": 0, "too_close_to_tell": 3}}, "TASK against r²SCAN": {"on_each_pair's_order": {"agree": 0, "disagree": 0, "too_close_to_tell": 3}, "mean_difference": 0.0, "mean_absolute_difference_as_percent_of_the_mean_size": 0.0}, "LAK against r²SCAN": {"on_each_pair's_order": {"agree": 0, "disagree": 0, "too_close_to_tell": 3}, "mean_difference": 0.0, "mean_absolute_difference_as_percent_of_the_mean_size": 0.0}}}, {"quantity": "the change in the gap between the host's band edges, at the undoped lattice, in eV", "methods_and_checks": ["Plane-wave PAW calculations in VASP 6.6.1 (our patched build) of ordered supercells with the undoped lattice, on r²SCAN's structures (with rVV10 in a layered host), with no spin–orbit coupling. Our own script unfolds their bands onto the host's. None of these functionals has the carriers' dynamical screening, which narrows a real doped crystal's gap, and only the hybrid has part of their exchange. The gap's narrowing by carriers missed our check: for Si in β-Ga₂O₃ and Zn in GaAs, HSE06 gave only about 12% of that inferred from measurements, and the meta-GGAs about 5%. For 11 isovalent dopants in tetrahedral hosts and In₂O₃, HSE06's change of gap, with the lattice free, always had the measured sign, and a median error of 0.02 eV, or 18% (15 to 34% in the meta-GGAs). It missed our check on the differences between one host's dopants. The array's shape matters. For 147 dopants in two shapes of cell, scaled to one concentration, r²SCAN's change of gap differed by a median of 0.012 eV (28% of it), and for one in ten by over 0.04 eV, or more than its own size. The edges are the host's own, at 0.86 of the way from Γ to X and at Γ, and each is the mean of any states that the dopant splits, at one k-point of the cell. Its own states, a split-off one or another valley may lie further into the gap."], "agreement": {"margin": 0.01, "all methods": {"on_each_pair's_order": {"agree": 0, "disagree": 0, "too_close_to_tell": 3}}, "TASK against r²SCAN": {"on_each_pair's_order": {"agree": 0, "disagree": 0, "too_close_to_tell": 3}, "mean_difference": 0.00633, "mean_absolute_difference_as_percent_of_the_mean_size": 13.9}, "LAK against r²SCAN": {"on_each_pair's_order": {"agree": 1, "disagree": 0, "too_close_to_tell": 2}, "mean_difference": -0.001, "mean_absolute_difference_as_percent_of_the_mean_size": 2.2}}}, {"quantity": "the change in the gap once the lattice is free, in eV", "methods_and_checks": ["Plane-wave PAW calculations in VASP 6.6.1 (our patched build) of ordered supercells with the undoped lattice, on r²SCAN's structures (with rVV10 in a layered host), with no spin–orbit coupling. Our own script unfolds their bands onto the host's. None of these functionals has the carriers' dynamical screening, which narrows a real doped crystal's gap, and only the hybrid has part of their exchange. The gap's narrowing by carriers missed our check: for Si in β-Ga₂O₃ and Zn in GaAs, HSE06 gave only about 12% of that inferred from measurements, and the meta-GGAs about 5%. For 11 isovalent dopants in tetrahedral hosts and In₂O₃, HSE06's change of gap, with the lattice free, always had the measured sign, and a median error of 0.02 eV, or 18% (15 to 34% in the meta-GGAs). It missed our check on the differences between one host's dopants. The array's shape matters. For 147 dopants in two shapes of cell, scaled to one concentration, r²SCAN's change of gap differed by a median of 0.012 eV (28% of it), and for one in ten by over 0.04 eV, or more than its own size. The edges are the host's own, at 0.86 of the way from Γ to X and at Γ, and each is the mean of any states that the dopant splits, at one k-point of the cell. Its own states, a split-off one or another valley may lie further into the gap. To that is added the undoped host's change of gap, in r²SCAN, under the strain that would free the doped cell."], "agreement": {"margin": 0.01, "all methods": {"on_each_pair's_order": {"agree": 0, "disagree": 0, "too_close_to_tell": 3}}, "TASK against r²SCAN": {"on_each_pair's_order": {"agree": 0, "disagree": 0, "too_close_to_tell": 3}, "mean_difference": 0.00633, "mean_absolute_difference_as_percent_of_the_mean_size": 19.8}, "LAK against r²SCAN": {"on_each_pair's_order": {"agree": 0, "disagree": 0, "too_close_to_tell": 3}, "mean_difference": -0.000667, "mean_absolute_difference_as_percent_of_the_mean_size": 2.1}}}, {"quantity": "the Fermi level's depth into the conduction band, in eV", "methods_and_checks": ["Plane-wave PAW calculations in VASP 6.6.1 (our patched build) of ordered supercells with the undoped lattice, on r²SCAN's structures (with rVV10 in a layered host), with no spin–orbit coupling. Our own script unfolds their bands onto the host's. The rise of the absorption edge, or of the Fermi level over the valence edge, missed our check: for 10 donors in oxides and GaN, HSE06's was always above the measured one, by a median of 0.24 eV, or 82%, and the meta-GGAs' by 0.23 to 0.29 eV. It had the right order in 39 of the 41 pairs of one lab's samples that differ by over 0.05 eV. Between two shapes of cell, for 120 donors and acceptors in r²SCAN, the dopant's effect on the Fermi level differed by a median of 0.006 eV (2% of its depth), and for one in ten by over 0.04 eV (9%). Its effect on the mass differed by under 4% of the mass for nine in ten."], "agreement": {"margin": 0.03, "all methods": {"on_each_pair's_order": {"agree": 0, "disagree": 0, "too_close_to_tell": 3}}, "TASK against r²SCAN": {"on_each_pair's_order": {"agree": 0, "disagree": 0, "too_close_to_tell": 3}, "mean_difference": -0.0107, "mean_absolute_difference_as_percent_of_the_mean_size": 5.2}, "LAK against r²SCAN": {"on_each_pair's_order": {"agree": 0, "disagree": 0, "too_close_to_tell": 3}, "mean_difference": -0.007, "mean_absolute_difference_as_percent_of_the_mean_size": 3.4}}}, {"quantity": "the electrons' optical mass, in free electron masses", "methods_and_checks": ["Plane-wave PAW calculations in VASP 6.6.1 (our patched build) of ordered supercells with the undoped lattice, on r²SCAN's structures (with rVV10 in a layered host), with no spin–orbit coupling. Our own script unfolds their bands onto the host's. The masses missed our check against measured plasma energies: for 10 pairs of host and dopant, HSE06's median error was 32%, and the meta-GGAs' 19 to 34%. In HSE06, Mo in In₂O₃ got no mass, and counts as a miss. P in Ge was within 1%, Sn in In₂O₃ about 10% too light, C in GaAs 45% too heavy, and Nb in SrTiO₃ 65% too light. Two labs' masses for Al in ZnO themselves differ by a factor of 1.8. Between two shapes of cell, for 120 donors and acceptors in r²SCAN, the dopant's effect on the Fermi level differed by a median of 0.006 eV (2% of its depth), and for one in ten by over 0.04 eV (9%). Its effect on the mass differed by under 4% of the mass for nine in ten."], "agreement": {"margin": 0.06, "all methods": {"on_each_pair's_order": {"agree": 0, "disagree": 0, "too_close_to_tell": 3}}, "TASK against r²SCAN": {"on_each_pair's_order": {"agree": 0, "disagree": 0, "too_close_to_tell": 3}, "mean_difference": 0.0403, "mean_absolute_difference_as_percent_of_the_mean_size": 5.0}, "LAK against r²SCAN": {"on_each_pair's_order": {"agree": 0, "disagree": 0, "too_close_to_tell": 3}, "mean_difference": 0.032, "mean_absolute_difference_as_percent_of_the_mean_size": 4.0}}}, {"quantity": "the electrons' optical mass over that of the undoped host's rigid bands with as many, less one, in %", "methods_and_checks": ["Plane-wave PAW calculations in VASP 6.6.1 (our patched build) of ordered supercells with the undoped lattice, on r²SCAN's structures (with rVV10 in a layered host), with no spin–orbit coupling. Our own script unfolds their bands onto the host's. Between two shapes of cell, for 120 donors and acceptors in r²SCAN, the dopant's effect on the Fermi level differed by a median of 0.006 eV (2% of its depth), and for one in ten by over 0.04 eV (9%). Its effect on the mass differed by under 4% of the mass for nine in ten."], "agreement": {"margin": 8.0, "all methods": {"on_each_pair's_order": {"agree": 0, "disagree": 0, "too_close_to_tell": 3}}, "TASK against r²SCAN": {"on_each_pair's_order": {"agree": 0, "disagree": 0, "too_close_to_tell": 3}, "mean_difference": -0.667, "mean_absolute_difference_as_percent_of_the_mean_size": null}, "LAK against r²SCAN": {"on_each_pair's_order": {"agree": 0, "disagree": 0, "too_close_to_tell": 3}, "mean_difference": 0.0, "mean_absolute_difference_as_percent_of_the_mean_size": null}}}, {"quantity": "the lattice's mean linear strain over the dopants' density, in Å³", "methods_and_checks": ["r²SCAN in VASP 6.6.1 (our patched build): the stress of an ordered supercell, relaxed at the undoped lattice, over the host's stiffness. Against measured lattices, for 17 dopants in Si, Ge, diamond, GaAs, GaSb and two oxides, the median error in the strain over the dopants' density was 0.25 Å³, or 9%, with every sign right, which passed our check. In those oxides, Nb's in SrTiO₃ was 1% too large, and Sn's in In₂O₃ 37% too small. It has no layered host."]}, {"quantity": "the scattering potential for electrons, in eV Å³", "methods_and_checks": ["Plane-wave PAW calculations in VASP 6.6.1 (our patched build) of ordered supercells with the undoped lattice, on r²SCAN's structures (with rVV10 in a layered host), with no spin–orbit coupling. Our own script unfolds their bands onto the host's. The array folds host states near the conduction edge onto each other, and the dopant's self-consistent potential mixes them. The scattering potential is the root-mean-square matrix element between those that first become nearly level, about 0.12 eV from the edge and 0.66 Å⁻¹ apart, times the cell's volume. Where a second band is nearly level at the same wavevector, the mean includes the element with it too, which may be zero by symmetry. In the Born approximation the rate of scattering between them goes as its square. It isn't a mobility, and says nothing of scattering between other states. It's left out where the dopant mixes them strongly with further levels. It hasn't been checked against measurements."], "agreement": {"margin": 10.0, "all methods": {"on_each_pair's_order": {"agree": 2, "disagree": 0, "too_close_to_tell": 1}}, "LAK against r²SCAN": {"on_each_pair's_order": {"agree": 2, "disagree": 0, "too_close_to_tell": 1}, "mean_difference": -2.0, "mean_absolute_difference_as_percent_of_the_mean_size": 12.8}, "TASK against r²SCAN": {"on_each_pair's_order": {"agree": 1, "disagree": 0}, "mean_difference": -2.5, "mean_absolute_difference_as_percent_of_the_mean_size": 12.2}}}]}